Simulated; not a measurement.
{"formula": "BaLaIn2", "space_group": "P4/mmm", "property": "optical response and colour of a metal", "method": {"name": "r²SCAN", "program": "dft", "known_error": "In our tests on 21 metals, its reflectance near 633 nm missed the measured one by 4 percentage points in the median, but by 19 to 28 in copper, TiN and AuAl₂, and in an earlier test by 38 in VN."}, "notes": ["The spectrum is that of independent particles, without local fields or spin–orbit coupling. The free electrons' damping isn't calculated, but taken as 0.1 eV. The transitions between bands are smeared by 0.1 eV, and their lifetimes, which would smooth peaks and dips, are left out.", "A reflectance is a flat surface's at normal incidence, and the colour is that of its mirror reflection in daylight. They and ε are means over polarisations. The film is free-standing and has that mean ε, and the sunlight is AM1.5G. The sphere is far smaller than the wavelength, and a value for a range is a mean over photon energy.", "r²SCAN misplaces the f levels of La, so the transitions from or to them are unreliable.", "The lowest plasmon is taken as the first energy at which ε₁ rises through zero with an ε₂ under 2, or under 5 if that zero is sharp. The strongest peak of energy loss can lie far higher. Over 8 eV ε₁ often grazes zero, so the plasmon can be many eV wide, and another zero could have counted. Its energy hasn't been tested against measurement."], "structure": {"cell": {"a": 4.135, "c": 8.129}, "sites": [["Ba", "1a", 0, 0, 0], ["La", "1b", 0, 0, 0.5], ["In", "2h", 0.5, 0.5, 0.2847]], "relaxed_in": "r²SCAN", "starting_structure": "a calculated one from the Alexandria database"}, "values": {"unscreened_plasma_energy_of_free_electrons_eV": 3.79, "least_unscreened_plasma_energy_over_polarisations_eV": 3.13, "polarisation_of_plasmon_and_onset": "across c", "lowest_plasmon_eV": 9.57, "interband_onset_eV": null, "reflectance_percent": {"450 nm": 55, "550 nm": 64, "633 nm": 63, "650 nm": 63}, "permittivity_at_633_nm": {"ε1": -8.7, "ε2": 21}, "interband_ε2": {"0.5 eV": 24, "0.75 eV": 20, "1 eV": 25, "1.25 eV": 28, "1.5 eV": 30, "2 eV": 19, "3 eV": 6.4, "5 eV": 5.3}, "plasmonic_quality_−ε1/ε2_at_633_nm": 0.42, "colour_CIELAB": {"L*": 84, "a*": -3, "b*": 7, "C*": 7}, "sunlight_absorbed_by_an_opaque_piece_percent": 41, "daylight_through_a_10_nm_film_percent": 28, "width_of_hyperbolic_range_eV": 0.0, "absorption_of_a_small_sphere_in_water_um2_per_um3": {"400 to 700 nm": 25, "700 to 1350 nm": 4.7}, "mean_interband_ε2_from_800_to_2500_nm": 25}, "ground_state": {"method": "r²SCAN", "program": "dft", "energy_above_hull_meV_per_atom": 36, "magnetic_order": "none"}, "notes_on_the_results": {"notes": ["The free electrons' plasma energy is 3.79 eV (4.1 across c and 3.1 along c). The plasmon is given for light polarised across c, where the crystal conducts best. That polarisation's ε₁ first rises through zero at 0.88 eV, but with an ε₂ of 21 that is too damped to count as a plasmon. The lowest zero that is sharp, or has little loss, is the plasmon at 9.57 eV.", "Up to 8 eV, the mean ε₂ of the transitions between bands has local peaks of 31 at 1.4 eV and 8.2 at 3.6 eV. For light polarised across c, the ε₂ of the transitions between bands is already over 1 at 0.3 eV, the lowest energy that is looked at, so no onset is given. A clear window, in which it stays under 1 just above the plasmon, is looked for only where the plasmon lies under 5 eV.", "At 633 nm, depending on the polarisation, it reflects 64% across c and 62% along c, a contrast of 3 points by the unrounded values.", "The absorption of a small sphere of it in water has no strong, clear peak between 0.5 and 5 eV, but rises to 82 μm² per μm³ by 5 eV. The sphere's plasmon needs ε₁ near −3.5 and a small ε₂.", "From 0.58 eV to 0.87 eV, ε₁ is negative for one polarisation and positive for another, and that is the widest of several such stretches. But to count as hyperbolic it has to be larger in size than ε₂ in both, and no such range is 0.05 eV wide. Within that stretch it comes nearest at 0.72 eV, where ε is −11 + 24i across c and 11 + 24i along c."]}, "run_times": {"this_property": ["r²SCAN single point with independent-particle optics (4 atoms, 432 k-points, 80 bands, k·p interpolation between the k-points): 34 s on 4 vCPUs (AMD EPYC)."]}}